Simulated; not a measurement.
{"formula": "AgMg2SnSe4", "space_group": "I-42m", "property": "relaxed structure and formation energy", "method": {"name": "r²SCAN+rVV10", "program": "dft"}, "notes": ["A learned potential took the relaxation's first steps, and DFT finished it. No distortion of lower symmetry was looked for, except any that an order of spins or orbitals brings, so the crystal may be unstable against one.", "The values with spin–orbit coupling rest on a further run, with no atom moved and the spins started along c. All the others leave it out.", "The hull is built from a list of measured and predicted phases of these elements, in the same method. Most of those were relaxed by a learned potential and then loosely by DFT, which in a few left the potential's cell as it was.", "In our tests the cohesive energies of 22 transition metals missed by 0.4 eV per atom on average, and a compound carries its elements' errors in proportion.", "The states at the Fermi level are averaged over about 0.1 eV.", "The formation energy is relative to fcc Ag, hcp Mg, grey Sn and trigonal Se.", "Our list of phases has no other structure of this formula, so none was compared."], "caution": "Some of these results are doubtful; see the notes after them.", "values": {"formation_energy_eV_per_atom": -0.783, "energy_above_hull_meV_per_atom": 132, "cohesive_energy_eV_per_atom": 3.42, "band_gap_eV": 0.0, "states_at_fermi_level_per_eV_per_atom": 0.31, "unenhanced_sommerfeld_coefficient_mJ_per_K2_per_mol_of_atoms": 0.73, "density_g_per_cm3": 4.41, "volume_Å3_per_atom": 27.81, "magnetic_order": "ferromagnetic", "kind_of_order_is_decided_in_this_method": false, "net_moment_μB_per_formula_unit": 0.78, "formation_energy_with_spin_orbit_eV_per_atom": -0.78, "band_gap_with_spin_orbit_eV": 0.0, "states_at_fermi_level_with_spin_orbit_per_eV_per_atom": 0.31, "dimensions_of_bonding": 3, "is_polar": false, "nearest_neighbours_Å": {"Mg–Se": 2.58, "Ag–Se": 2.64, "Sn–Se": 2.71}, "neighbours": {"Ag": "4 Se at 2.64 Å [AgSe₄ tetrahedron]", "Mg": "4 Se at 2.58 Å [MgSe₄ tetrahedron]", "Sn": "4 Se at 2.71 Å [SnSe₄ tetrahedron]", "Se": "2 Mg at 2.58 Å, 1 Ag at 2.64 Å and 1 Sn at 2.71 Å"}, "lowest_mixture_of_other_formulas": [{"formula": "MgSe", "space_group": "Fm-3m", "share_of_atoms": 0.5, "formation_energy_eV_per_atom": -1.473, "structure_is_from": "the Materials Project"}, {"formula": "AgSnSe2", "space_group": "R-3m", "share_of_atoms": 0.5, "formation_energy_eV_per_atom": -0.357, "structure_is_from": "the Materials Project"}], "energy_above_that_mixture_meV_per_atom": 132}, "structure": {"cell": {"a": 6.078, "c": 12.046}, "sites": [["Ag", "2a", 0, 0, 0], ["Mg", "4d", 0, 0.5, 0.25], ["Sn", "2b", 0, 0, 0.5], ["Se", "8i", 0.2448, 0.2448, 0.1322]], "relaxed_in": "r²SCAN+rVV10", "before_relaxation": {"source": "a calculated one from the Alexandria database", "space_group": "I-42m", "cell": {"a": 6.16, "c": 12.192}, "sites": [["Ag", "2a", 0, 0, 0], ["Mg", "4d", 0, 0.5, 0.25], ["Sn", "2b", 0, 0, 0.5], ["Se", "8i", 0.244, 0.244, 0.132]]}}, "notes_on_the_results": {"notes": ["Through its 4 Se, Ag shares corners with 8 Mg and 4 Sn. Through its 4 Se, Mg shares corners with 4 Ag, 4 Mg (Mg–Se–Mg 113°) and 4 Sn. Through its 4 Se, Sn shares corners with 4 Ag and 8 Mg.", "The magnetic order is undecided, since the lowest states are too close to rank with confidence. DFT often gives a metal weak moments that the real one lacks, so this one's may not be real."], "on_the_method": {"known_error": "On compounds with a large volume per atom in our tests, it missed measured formation enthalpies by 0.06 eV per atom and volumes by 1.7% on average. Its competing phases and elements may have used any of our builds. Put on one zero, their energies agreed within 0.13 meV per atom in nine of ten, but about one magnetic run in fifty ended in another state."}}, "run_times": {"relaxation_and_ground_state": ["The learned potential PET-MAD, first guess at the structure, which DFT may not use (8 atoms): 14 s on 4 vCPUs (AMD EPYC).", "r²SCAN+rVV10 single point, 6 runs (8 atoms): from 11 s (147 k-points, light settings) to 28 s (392 k-points) on 4 vCPUs (AMD EPYC), summing to 1.8 min.", "r²SCAN+rVV10 single point, 3 runs (spin-polarised): from 10 s to 14 s (both of those: 16 atoms, 64 k-points, light settings) on 16 vCPUs (AMD EPYC), summing to 35 s.", "r²SCAN+rVV10 relaxation, 2 runs (8 atoms, 200 k-points): 10 s (4 steps) and 19 s (spin-polarised, 5 steps) on 16 vCPUs (AMD EPYC).", "r²SCAN+rVV10 single point with band energies, 3 runs (8 atoms, 392 k-points, spin-polarised): from 11 s (bands at 10 k-points) to 27 s (bands at 112 k-points) on 16 vCPUs (AMD EPYC), summing to 55 s.", "r²SCAN+rVV10 single point with density of states (8 atoms, 75 k-points, 600-point k-mesh for the density of states, spin-polarised): 12 s on 16 vCPUs (AMD EPYC).", "r²SCAN+rVV10+SOC single point with density of states (8 atoms, 75 k-points, 600-point k-mesh for the density of states): 27 s on 16 vCPUs (AMD EPYC).", "Together these used 50 vCPU-minutes."]}}